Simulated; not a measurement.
{"formula": "La2PtAl3", "space_group": "P6_3/mmc", "property": "orbital make-up of the electronic states", "method": {"name": "r²SCAN, with Löwdin's projections of the states", "program": "our DFT code", "known_error": "In our tests on 61 crystals, our DFT code and VASP agreed within 0.05 eV on a centre and 1 point on a share nine times in ten, but another choice of orbitals often changes a share by 10 to 60% of itself, and typically moves a centre by 0.1 eV, or by 0.3 for an early metal's d and 0.7 for a metal's p."}, "notes": ["Our DFT code projects the states on free atoms' orbitals, made orthogonal by Löwdin's method, and our own script averages over energy, so counts and shares are approximate.", "A shell's centre is the mean energy of the middle 80% of its filled states, over all its element's atoms, and its marks are the means around their 10% and 90% points. Its count includes its share of the bonds, so a formally empty shell has one too.", "Energies are from the Fermi level, and states are counted down to −12 eV, or −17 for La 5d and Al 3p. A shell may have gaps between its marks, so its centre is a mean and needn't be a level. Weight in a distant band can pull a mark far out, and the centre too.", "Densities of states are of both spins, and are converged to about 5%, except beside narrow peaks and in dips. Those at the Fermi level are averaged over about 0.1 eV, so beside a steep edge they take in its tail.", "The rest of the states lies in shells that aren't named, such as most elements' outer s, or in no orbital, as between the atoms. Most metals' empty p shells aren't projected on, so their neighbours' counts and shares take in part of that weight.", "The d shell of La is wide enough to take in part of the neighbours' states, so its weight in the filled states and at the Fermi level can be too high.", "The f shell of La is empty in the free atom, so its count is mixed in from other states, and its weight in the filled states and at the Fermi level depends much on the projection.", "These states are calculated without spin–orbit coupling, which would split Pt 5d."], "values": {"filled_shells": {"La 5d": {"electrons_per_atom": 2.4, "centre_eV": -2.17, "lower_mark_eV": -5.8, "upper_mark_eV": -0.3}, "La 4f": {"electrons_per_atom": 0.2, "centre_eV": -1.42, "lower_mark_eV": -4.2, "upper_mark_eV": -0.2}, "Pt 5d": {"electrons_per_atom": 8.9, "centre_eV": -3.67, "lower_mark_eV": -5.1, "upper_mark_eV": -2.2}, "Al 3p": {"electrons_per_atom": 2.1, "centre_eV": -2.74, "lower_mark_eV": -6.6, "upper_mark_eV": -0.6}}, "states_at_the_fermi_level_per_eV_per_atom": 0.63, "mean_states_per_eV_per_atom_in_ranges_from_the_fermi_level": {"−1.5 to 0 eV": 0.61, "−0.3 to 0 eV": 0.53, "0 to 0.3 eV": 0.52, "0 to 1.5 eV": 0.58}, "shares_at_the_fermi_level_percent": {"La 5d": 52, "Al 3p": 24, "Pt 5d": 7, "La 4f": 6, "the rest": 11}, "states_at_the_fermi_level_per_eV_per_atom_of_its_element": {"La 5d": 0.98, "La 4f": 0.11, "Pt 5d": 0.28, "Al 3p": 0.3}}, "structure": {"cell": {"a": 5.87, "c": 8.569}, "sites": [["La", "4f", "1/3", "2/3", 0.0694], ["Pt", "2a", 0, 0, 0], ["Al", "6h", 0.8428, 0.6856, 0.25]], "relaxed_in": "r²SCAN", "starting_structure": "a calculated one from the Alexandria database"}, "ground_state": {"method": "r²SCAN", "program": "our DFT code", "energy_above_hull_meV_per_atom": 32, "magnetic_order": "none"}, "notes_on_the_results": {"notes": ["Within 1.5 eV of the Fermi level the density of states, per eV and atom and averaged over about 0.1 eV, is highest (0.88) at +0.85 eV. It stays above half of that from +0.48 to +1.28 eV. Within 1.5 eV of the Fermi level it is lowest (0.36) at +1.35 eV."]}, "run_times": {"this_property": ["Our DFT code, r²SCAN single point with density of states (12 atoms, 196 k-points, 1,352-point k-mesh for the density of states): 15 s on 16 vCPUs (AMD EPYC)."]}}